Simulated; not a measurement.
{"formula": "Pd2Au7", "space_group": "P-31m", "property": "optical response and colour of a metal", "method": {"name": "r²SCAN", "program": "dft", "known_error": "In our tests on 21 metals, its reflectance near 633 nm missed the measured one by 4 percentage points in the median, but by 19 to 28 in copper, TiN and AuAl₂, and in an earlier test by 38 in VN."}, "notes": ["The spectrum is that of independent particles, without local fields or spin–orbit coupling. The free electrons' damping isn't calculated, but taken as 0.1 eV. The transitions between bands are smeared by 0.1 eV, and their lifetimes, which would smooth peaks and dips, are left out.", "A reflectance is a flat surface's at normal incidence, and the colour is that of its mirror reflection in daylight. They and ε are means over polarisations. The film is free-standing and has that mean ε, and the sunlight is AM1.5G. The sphere is far smaller than the wavelength, and a value for a range is a mean over photon energy.", "r²SCAN puts the filled d bands of Au too high, so any transitions from them begin too low, in a true metal by some tenths of an eV.", "The lowest plasmon is taken as the first energy at which ε₁ rises through zero with an ε₂ under 2, or under 5 if that zero is sharp."], "values": {"unscreened_plasma_energy_of_free_electrons_eV": 7.43, "polarisation_of_plasmon_and_onset": "none, as they are those of the mean ε", "lowest_plasmon_eV": null, "interband_onset_eV": null, "reflectance_percent": {"450 nm": 52, "550 nm": 59, "633 nm": 65, "650 nm": 66}, "permittivity_at_633_nm": {"ε1": -9.4, "ε2": 13}, "interband_ε2": {"0.5 eV": 13, "0.75 eV": 20, "1 eV": 16, "1.25 eV": 16, "1.5 eV": 16, "2 eV": 12, "3 eV": 9.1, "5 eV": 4.9}, "plasmonic_quality_−ε1/ε2_at_633_nm": 0.75, "colour_CIELAB": {"L*": 81, "a*": 2, "b*": 7, "C*": 7}, "sunlight_absorbed_by_an_opaque_piece_percent": 30, "daylight_through_a_10_nm_film_percent": 34, "width_of_hyperbolic_range_eV": 0.0, "absorption_of_a_small_sphere_in_water_um2_per_um3": {"400 to 700 nm": 23, "700 to 1350 nm": 4.5}, "mean_interband_ε2_from_800_to_2500_nm": 17}, "structure": {"cell": {"a": 5.002, "c": 7.023}, "sites": [["Pd", "2c", "1/3", "2/3", 0], ["Au", "1a", 0, 0, 0], ["Au", "6k", 0.3357, 0, 0.329]], "relaxed_in": "r²SCAN", "starting_structure": "a calculated one from the Alexandria database"}, "ground_state": {"method": "r²SCAN", "program": "dft", "energy_above_hull_meV_per_atom": 21, "magnetic_order": "none"}, "notes_on_the_results": {"notes": ["The mean ε₁ first rises through zero at 5.20 eV, but with an ε₂ of 4.8 that is too damped to count as a plasmon. With such a loss a zero counts only if its width is under a fifth of its energy, and this one's width is more than that energy. The mean ε has no plasmon up to 24 eV.", "Up to 8 eV, the mean ε₂ of the transitions between bands has a local peak of 20 at 0.8 eV. It is already over 1 at 0.3 eV, the lowest energy that is looked at, so no onset is given.", "At 633 nm, depending on the polarisation, it reflects 64% across c and 68% along c, a contrast of 4 points.", "The absorption of a small sphere of it in water has no strong, clear peak between 0.5 and 5 eV, but rises to 75 μm² per μm³ by 5 eV. The sphere's plasmon needs ε₁ near −3.5 and a small ε₂.", "From 5.16 eV to 5.28 eV, ε₁ is negative for one polarisation and positive for another. But to count as hyperbolic it has to be larger in size than ε₂ in both, and no such range is 0.05 eV wide. Within that stretch it comes nearest at 5.19 eV, where ε is −0.07 + 4.8i across c and 0.08 + 4.7i along c."]}, "run_times": {"this_property": ["r²SCAN single point with independent-particle optics (9 atoms, 384 k-points, 143 bands, k·p interpolation between the k-points): 1.9 min on 4 vCPUs (AMD EPYC)."]}}